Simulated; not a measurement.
{"formula": "NiPtCu", "space_group": "Imm2", "property": "electric field gradients and quadrupole couplings", "method": {"name": "r²SCAN", "program": "our DFT code", "known_error": "These runs use our DFT code's usual PAW data, as the ground state did."}, "notes": ["The gradients are for atoms at rest. Vzz is the tensor's principal value of largest size. A coupling is the size of eQVzz/h, for the isotope's tabulated quadrupole moment Q (Stone, IAEA, INDC(NDS)-0833, 2021).", "Spin–orbit coupling is left out, which can move the gradients at and beside Pt. In our tests it moved some heavy elements' by next to nothing, and Bi's in Bi₂Se₃ by over half.", "We haven't compared a gradient at Pt with measurement, so the known error doesn't cover it.", "The gradients are those of the magnetic state, whose order, uneven filling of the orbitals or slight distortion can give a site a gradient or an asymmetry that the structure's symmetry forbids. Where it makes a site's atoms differ, the largest is given. An NQR line leaves out the hyperfine field of that order, which would split it.", "The remaining notes are on the crystal's structure and ground state.", "r²SCAN can give a metal moments that are too large, or that the real one lacks, and can choose the wrong order."], "caution": "Some of these results are doubtful; see the notes after them.", "structure": {"cell": {"a": 2.698, "b": 3.622, "c": 7.796}, "sites": [["Ni", "2a", 0, 0, 0], ["Pt", "2a", 0, 0, 0.3334], ["Cu", "2a", 0, 0, 0.6644]], "relaxed_in": "r²SCAN", "starting_structure": "a calculated one from the Alexandria database"}, "values": {"sites": {"Ni": {"Vzz_1e21_V_per_m2": 2.18, "asymmetry": 0.79, "isotope": "61Ni", "quadrupole_coupling_size_MHz": 8.53, "highest_NQR_line_MHz": 4.68}, "Pt": {"Vzz_1e21_V_per_m2": -10.8, "asymmetry": 0.37, "Vzz_axis": "along a (towards a neighbouring Pt)"}, "Cu": {"Vzz_1e21_V_per_m2": 0.73, "asymmetry": 0.15, "isotope": "63Cu", "quadrupole_coupling_size_MHz": 3.88, "highest_NQR_line_MHz": 1.95}}}, "ground_state": {"method": "r²SCAN", "program": "our DFT code", "energy_above_hull_meV_per_atom": 54, "magnetic_order": "ferromagnetic"}, "notes_on_the_results": {"notes": ["By Löwdin's projections in our DFT code, Pt's d orbitals hold 9.14 electrons, and dxy + dx²−y² − (dxz + dyz)/2 − dz² is +0.05, with z along the axis of Vzz. These counts move charge from anions to cations, so they compare only between sites with like neighbours, and to about 0.03 electron. A positive imbalance makes Vzz more positive, but uneven p orbitals, which aren't counted, often outweigh it.", "The gradient at Pt is what is left of large parts that cancel.", "The gradient at Ni is less sure than the known error says. In our repeats of gradients over 0.3 × 10²¹ V/m² that passed our other checks, our DFT code's and VASP's sizes differed by over a quarter at 17 of 48 sites of Ni, against 4% of the sites of most other elements.", "At Ni and Cu, a coarser mesh of k-points may change the gradient by up to a quarter, or by 0.04 × 10²¹ V/m² where it is small."]}, "run_times": {"this_property": ["Our DFT code, r²SCAN single point with electric field gradients (3 atoms, 30,375 k-points, spin-polarised): 6.0 min on 16 vCPUs (Intel Xeon).", "Our DFT code, r²SCAN single point with electric field gradients on a coarser k-mesh as a check (3 atoms, 10,368 k-points, spin-polarised): 93 s on 16 vCPUs (Intel Xeon).", "Our DFT code, r²SCAN single point (3 atoms, 8,192 k-points, spin-polarised): 63 s on 16 vCPUs (AMD EPYC).", "Together these used 2.3 vCPU-hours."]}}